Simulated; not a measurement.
{"formula": "Ca6SbAs3", "space_group": "Cmc2_1", "property": "effective masses", "method": {"name": "r²SCAN+rVV10 without spin–orbit coupling or phonons, as the bare bands' conductivity masses, averaged over each edge's carriers at 300 K", "program": "The DFT code and BoltzTraP2 26.3.1", "known_error": "In our tests against HSE06 with spin–orbit coupling, r²SCAN's mean masses were 8% off for the electrons of 12 semiconductors and 13% off for the holes of nine, which were mostly too light."}, "notes": ["A carrier's mass is the harmonic mean over directions.", "The distance to the next band is the least at one k-point, among the states within 0.1 eV of the edge.", "Spin–orbit coupling on its heavy atoms can change the masses markedly.", "Coordinates of k are in the reciprocal axes of the conventional cell.", "The remaining notes are on the crystal's structure and ground state.", "Without spin–orbit coupling, a narrow gap in r²SCAN+rVV10 of a compound of Sb, Te, Hg or Tl can be too wide as well as too narrow."], "structure": {"cell": {"a": 11.137, "b": 14.524, "c": 7.53}, "sites": [["Ca", "4a", 0, 0.0139, 0], ["Ca", "4a", 0, 0.2181, 0.3364], ["Ca", "8b", 0.1659, 0.4769, 0.4245], ["Ca", "8b", 0.1786, 0.2726, 0.9651], ["Sb", "4a", 0, 0.1726, 0.7197], ["As", "4a", 0, 0.3989, 0.152], ["As", "8b", 0.1963, 0.1077, 0.2127]], "relaxed_in": "r²SCAN+rVV10", "starting_structure": "a calculated one from the Alexandria database"}, "values": {"electron_mass_mₑ": 0.37, "electron_masses_by_direction_mₑ": {"along a": 0.22, "along b": 0.5, "along c": 0.66}, "electron_density_of_states_mass_mₑ": 0.37, "effective_density_of_conduction_states_at_300_K_per_cm3": 5.7e+18, "conduction_bottom_at": "Γ", "distance_to_the_next_conduction_band_eV": 0.3, "hole_mass_mₑ": 1.2, "hole_masses_by_direction_mₑ": {"along b": 0.82, "along a": 1.3, "along c": 1.9}, "hole_density_of_states_mass_mₑ": 2.4, "effective_density_of_valence_states_at_300_K_per_cm3": 9.4e+19, "valence_top_at": "near k = (0, 0, 0.36)", "distance_to_the_next_valence_band_eV": 0.0}, "ground_state": {"method": "r²SCAN+rVV10", "program": "dft", "energy_above_hull_meV_per_atom": 86, "magnetic_order": "none"}, "run_times": {"this_property": ["r²SCAN+rVV10 single point with band energies, 6 runs (20 atoms, 3×3×3 k-mesh): from 20 s (bands at 24 k-points) to 98 s (bands at 320 k-points) on 16 vCPUs (AMD EPYC), summing to 6.6 min.", "BoltzTraP2, band interpolation and Boltzmann transport (20 atoms, 6 bands, 651 irreducible k-points): 14 s on 4 vCPUs (AMD EPYC).", "Together these used 1.8 vCPU-hours."]}}